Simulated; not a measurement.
{"conductor": "TiSi2 (C54)", "space_group": "Fddd (70)", "shape": "a free-standing (111) film with both faces ending in Si that, as cut, lies 0.28 Å above the next layer, of Si", "atoms_in_the_bare_cut's_repeat": "Ti4Si10", "cover_on_the_upper_face": "N", "nominal_thickness_nm_at_r²SCAN's_lattice": 0.87, "series": ["The (111) films of TiSi2 (C54) with both faces ending in Si that, as cut, lies 0.28 Å above the next layer, of Si, with N on the upper face", "Covers on the 0.87 nm (111) film of TiSi2 (C54) with both faces ending in Si that, as cut, lies 0.28 Å above the next layer, of Si"], "about": "The ballistic conductance counts the channels that are open along the current, with the atoms at rest. It's the most that this perfect periodic structure could pass, with ideal contacts, and isn't a resistivity: a real line conducts far less once it's longer than a mean free path, and roughness can scatter its surface's states most.", "method": "Plane-wave PAW DFT in VASP, in r²SCAN, PBEsol and RPBE, at 450 eV, with the datasets N, Si and Ti_pv, about 13 Å of vacuum and no dipole correction. The structure is r²SCAN's, and in PBEsol and RPBE it's scaled evenly to that method's own bulk volume, without being relaxed again. The self-consistent run, which gives the work function, has a Gaussian smearing of 0.06 eV, and k-points that span 60 Å or more. In its fixed potential we took the bands and their slopes at 202 k-points in r²SCAN. Our own script then continued each level linearly across its cell of that mesh, found the chemical potential at 300 K, and averaged the number of open channels over the electrons' energies. The bulk's values are calculated likewise, along the same direction. The nominal thickness is that of a layer that holds the conductor's atoms at the bulk's mean volume for an atom. The adsorption energy is over the bare film and half of a molecule of N2, at 0 K and with no zero-point energy, so a negative one binds. 1 fΩ m² is 10⁻¹⁵ Ω m², and one quantum is 77.5 µS.", "structure_found_by": "It's a flat cut through the crystal. It keeps r²SCAN's bulk lattice along its plane, in the shortest repeat. PBEsol relaxed all its atoms, both as cut and from a shaken start with no symmetry. The shaken one ended no lower, to within 6 meV, so r²SCAN then relaxed the other. Longer repeats and other packings weren't searched, so it needn't be the lowest form, and a real film might reconstruct or break up. One N atom in each repeat was then set on the upper face at 6 places in turn, and the whole film was shaken and relaxed in PBEsol. Those ended up to 0.85 eV apart, and r²SCAN relaxed the lowest, in any symmetry that it nearly had and that cost it no energy. It did the same for the next that was over 0.02 eV higher, and this is the lower of the two. Other coverages, other orders and starts beneath the face weren't tried. The cover has one atom in each repeat of the bare film, or 4.4 per nm². It's perfectly ordered, so it changes the bands but scatters nothing. Its atoms lie 4.8 Å apart, in rows that are 4.7 Å apart and run at 0° to [1-10] and 76° to [10-1]. r²SCAN's relaxation has 0.1 eV of smearing, and k-points that span 40 Å or more. With those it also tried a start with parallel moments and one with mixed signs. No moment of 0.1 μB stayed that lowers the cell by 3 meV, so the final runs start with no spin.", "tests": "Our sums gave free electrons' exact conductance within 1% in one, two and three dimensions, but they can miscount at a node or a small gap, usually upwards, unless the mesh there is very fine. Several metals' bulk conductances are within about 1% of those that a second code, our DFT code, gave by another method, and CoSi's and CuAl2's within 3%. A finer mesh moved most tested bulks' by at most about 1%. In seven films, of Cu, Ru, Mo, NiAl, MoP, CoSi and NbAs, a cutoff of 600 eV, 5 Å more vacuum, denser k-points or a finer mesh for the bands moved r²SCAN's conductance by at most 1.1%, its excess energy by 0.4% and its work function by 0.03 eV (0.7%). ", "lab_check": "The conductance hasn't been checked against measurements. The work functions missed our check, on 24 clean faces of ten elements, in films of 1.5 nm or more, against Derry, Kern and Worth's recommended values (as arXiv:1902.07811 quotes them). On average r²SCAN's were 0.28 eV (5.9%) off, PBEsol's 0.20 eV (4.2%) and RPBE's 0.41 eV (8.7%), mostly too low, where our mark was 5%. Their changes between faces were 38 to 43% off, against a mark of 35%, though about 89% had the right sign.", "doubts": ["Some of these results are doubtful; see the notes after them."], "results": {"r²SCAN": {"ballistic_conductance_along": {"[1-10]": {"in_quanta_of_2e2_over_h_per_nm_of_width": 4.71, "per_area_of_the_cross_section_per_fOhm_m2": 0.421, "the_bulk's_per_fOhm_m2": 0.622, "over_the_bulk's": 0.676, "over_the_bare_film's": 0.932, "quanta_with_the_chemical_potential_shifted_by_eV": {"-0.2": 4.74, "-0.1": 4.55, "+0.1": 4.52, "+0.2": 4.14}, "conductivity_over_the_bulk's_if_all_states_had_one_lifetime": 0.322}, "[10-1]": {"in_quanta_of_2e2_over_h_per_nm_of_width": 3.98, "per_area_of_the_cross_section_per_fOhm_m2": 0.355, "the_bulk's_per_fOhm_m2": 0.583, "over_the_bulk's": 0.61, "over_the_bare_film's": 0.874, "quanta_with_the_chemical_potential_shifted_by_eV": {"-0.2": 4.44, "-0.1": 4.16, "+0.1": 3.73, "+0.2": 3.93}, "conductivity_over_the_bulk's_if_all_states_had_one_lifetime": 0.242}}, "density_of_states_at_the_chemical_potential_per_eV_and_atom_of_the_conductor": 0.472, "the_bulk's_density_of_states": 0.356, "mean_of_the_two_faces'_work_functions_eV": 4.9, "adsorption_energy_eV_per_atom": -1.36}, "PBEsol": {"lengths_scaled_by": 0.9958, "ballistic_conductance_along": {"[1-10]": {"in_quanta_of_2e2_over_h_per_nm_of_width": 4.78, "per_area_of_the_cross_section_per_fOhm_m2": 0.429, "the_bulk's_per_fOhm_m2": 0.624, "over_the_bulk's": 0.687, "over_the_bare_film's": 0.918, "quanta_with_the_chemical_potential_shifted_by_eV": {"-0.2": 4.94, "-0.1": 4.66, "+0.1": 4.58, "+0.2": 4.11}, "conductivity_over_the_bulk's_if_all_states_had_one_lifetime": 0.327}, "[10-1]": {"in_quanta_of_2e2_over_h_per_nm_of_width": 3.97, "per_area_of_the_cross_section_per_fOhm_m2": 0.356, "the_bulk's_per_fOhm_m2": 0.586, "over_the_bulk's": 0.608, "over_the_bare_film's": 0.867, "quanta_with_the_chemical_potential_shifted_by_eV": {"-0.2": 4.6, "-0.1": 4.18, "+0.1": 3.66, "+0.2": 3.75}, "conductivity_over_the_bulk's_if_all_states_had_one_lifetime": 0.239}}, "density_of_states_at_the_chemical_potential_per_eV_and_atom_of_the_conductor": 0.525, "the_bulk's_density_of_states": 0.38, "mean_of_the_two_faces'_work_functions_eV": 4.84, "adsorption_energy_eV_per_atom": -1.29}, "RPBE": {"lengths_scaled_by": 1.0101, "ballistic_conductance_along": {"[1-10]": {"in_quanta_of_2e2_over_h_per_nm_of_width": 4.71, "per_area_of_the_cross_section_per_fOhm_m2": 0.416, "the_bulk's_per_fOhm_m2": 0.613, "over_the_bulk's": 0.678, "over_the_bare_film's": 0.926, "quanta_with_the_chemical_potential_shifted_by_eV": {"-0.2": 4.8, "-0.1": 4.59, "+0.1": 4.45, "+0.2": 3.99}, "conductivity_over_the_bulk's_if_all_states_had_one_lifetime": 0.321}, "[10-1]": {"in_quanta_of_2e2_over_h_per_nm_of_width": 4.0, "per_area_of_the_cross_section_per_fOhm_m2": 0.354, "the_bulk's_per_fOhm_m2": 0.576, "over_the_bulk's": 0.614, "over_the_bare_film's": 0.881, "quanta_with_the_chemical_potential_shifted_by_eV": {"-0.2": 4.68, "-0.1": 4.29, "+0.1": 3.82, "+0.2": 3.78}, "conductivity_over_the_bulk's_if_all_states_had_one_lifetime": 0.25}}, "density_of_states_at_the_chemical_potential_per_eV_and_atom_of_the_conductor": 0.526, "the_bulk's_density_of_states": 0.397, "mean_of_the_two_faces'_work_functions_eV": 4.74, "adsorption_energy_eV_per_atom": -0.85}}, "agreement_on_the_conductance_per_area": {"[1-10]": {"range_across_methods_as_percent_of_their_mean": 3, "it_is": "below the bulk's in every method"}, "[10-1]": {"range_across_methods_as_percent_of_their_mean": 1, "it_is": "below the bulk's in every method"}}, "inside_the_film": {"about": "In r²SCAN. The shares of the conductance along [1-10] weigh each state by its projections on the atoms' spheres, which favour d orbitals.", "layers": 14, "spacings_of_the_top_layers_in_the_bulk_and_here_A": [[0.279, 0.589], [0.93, 1.066], [0.326, 0.111]], "the_cover": {"atoms_per_nm2": 4.4, "height_over_the_conductor's_highest_atom_A": -0.12, "bonds_within_1.25_times_its_shortest_A": {"Si": [1.72, 1.73], "Ti": [2.01]}, "percent_of_the_conductance": 3.8}, "percent_of_the_conductance_by_layer_from_the_top": [["Si", 2.6], ["Si", 2.8], ["Si", 1.8], ["Ti", 14.5], ["Ti", 19.0], ["Si", 2.0], ["Si", 1.6], ["Si", 2.0], ["Si", 1.8], ["Ti", 18.5], ["Ti", 17.9], ["Si", 3.3], ["Si", 5.0], ["Si", 3.4]]}, "structure_in_r²SCAN": {"repeat_A": [[4.7607, 0.0, 0.0], [1.2005, 4.7372, 0.0]], "currents'_directions": {"[1-10]": [1.0, 0.0, 0.0], "[10-1]": [0.246, 0.969, 0.0]}, "atoms_A": [["Si", 5.532, 1.739, 7.52], ["Si", 7.24, 4.211, 7.848], ["Si", 3.573, 1.528, 8.858], ["Ti", 4.841, 3.742, 9.028], ["Ti", 6.029, 0.964, 10.076], ["Si", 7.229, 3.182, 10.247], ["Si", 4.881, 5.098, 11.23], ["Si", 4.764, 2.609, 11.513], ["Si", 7.164, 4.468, 12.469], ["Ti", 7.168, 1.965, 12.739], ["Ti", 4.715, 3.874, 13.811], ["Si", 4.813, 1.324, 13.922], ["Si", 7.059, 3.34, 14.988], ["Si", 3.142, 1.146, 15.577], ["N", 2.453, -0.424, 15.459]]}, "notes_on_the_results": {"doubts": ["Of the bare film. An atom moved by 0.7 Å from the ideal cut, so this has partly rebuilt itself, and may no longer have the named faces or the crystal's packing."]}, "run_times": ["r²SCAN relaxation of a bulk crystal, in VASP, 4 runs (2 to 6 atoms): 14 to 345 s each on 16 vCPUs (AMD EPYC, Intel Xeon).", "r²SCAN bands of a bulk crystal, in VASP (6 atoms): 865 s on 32 vCPUs (AMD EPYC).", "PBEsol relaxation of a bulk crystal, in VASP, 4 runs (2 to 6 atoms): 5 to 232 s each on 16 vCPUs (AMD EPYC, Intel Xeon).", "PBEsol bands of a bulk crystal, in VASP (6 atoms): 338 s on 32 vCPUs (Intel Xeon).", "RPBE relaxation of a bulk crystal, in VASP, 4 runs (2 to 6 atoms): 10 to 154 s each on 16 vCPUs (AMD EPYC, Intel Xeon).", "RPBE bands of a bulk crystal, in VASP (6 atoms): 447 s on 32 vCPUs (AMD EPYC).", "PBEsol relaxation of a film, in VASP, 10 runs (14 to 15 atoms): 230 to 2,388 s each on 16 vCPUs (AMD EPYC, Intel Xeon).", "r²SCAN relaxation of a film, in VASP, 3 runs (14 to 15 atoms): 2,541 to 2,848 s each on 16 vCPUs (AMD EPYC, Intel Xeon).", "r²SCAN single point of a film, in VASP, 7 runs (14 to 15 atoms): 803 to 1,692 s each on 16 vCPUs (AMD EPYC, Intel Xeon).", "r²SCAN bands of a film, in VASP, 2 runs (14 to 15 atoms): 2,687 to 2,763 s each on 16 vCPUs (AMD EPYC, Intel Xeon).", "r²SCAN single point of a bulk crystal, in VASP, 2 runs (2 to 6 atoms): 27 to 905 s each on 16 vCPUs (AMD EPYC).", "PBEsol bands of a film, in VASP, 2 runs (14 to 15 atoms): 823 to 1,292 s each on 16 vCPUs (AMD EPYC).", "PBEsol single point of a bulk crystal, in VASP, 2 runs (2 to 6 atoms): 9 to 405 s each on 16 vCPUs (AMD EPYC, Intel Xeon).", "RPBE bands of a film, in VASP, 2 runs (14 to 15 atoms): 1,062 to 1,494 s each on 16 vCPUs (Intel Xeon).", "RPBE single point of a bulk crystal, in VASP, 2 runs (2 to 6 atoms): 9 to 542 s each on 16 vCPUs (AMD EPYC, Intel Xeon).", "r²SCAN relaxation of a molecule, in VASP, 2 runs (2 atoms): 21 to 35 s each on 16 vCPUs (AMD EPYC).", "r²SCAN single point of a molecule, in VASP (2 atoms): 20 s on 16 vCPUs (AMD EPYC).", "PBEsol single point of a film, in VASP (14 atoms): 367 s on 16 vCPUs (AMD EPYC).", "PBEsol relaxation of a molecule, in VASP, 2 runs (2 atoms): 8 to 25 s each on 16 vCPUs (AMD EPYC, Intel Xeon).", "PBEsol single point of a molecule, in VASP (2 atoms): 11 s on 16 vCPUs (AMD EPYC).", "RPBE single point of a film, in VASP (14 atoms): 708 s on 16 vCPUs (Intel Xeon).", "RPBE relaxation of a molecule, in VASP, 2 runs (2 atoms): 7 to 18 s each on 16 vCPUs (AMD EPYC, Intel Xeon).", "RPBE single point of a molecule, in VASP (2 atoms): 19 s on 16 vCPUs (AMD EPYC)."]}